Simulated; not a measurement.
{"series": "Loss of X from Zr(NH2)X3 as a radical, in the gas", "what_changes": "the ligand X", "about": "These values are gathered from the members' own records, and the series may have further members that aren't given here. A pair of members is compared in the methods that have both. The methods disagree on it if two put it in opposite orders, each by more than any stated margin, and it's otherwise too close to tell if one is within that margin. Signs are counted likewise. A percentage is null where the mean size is within the margin. Agreement between methods doesn't show that they're right.", "quantities": [{"quantity": "the reaction's enthalpy at 298 K, in kJ/mol", "methods_and_checks": ["Single points, in Gaussian bases, on PBE0-D3(BJ) structures, with shared vibrational and spin–orbit terms. CCSD(T) is in a triple-zeta basis, with MP2's correction to quadruple zeta. A member may never have been made. The check that follows covers only the members that are marked as within it. On 30 measured transition metals' bond enthalpies (nearly all to F, Cl or methyl, and none of them to Zr or Hf), ωB97M-V is off by a mean of 18 kJ/mol (4.8%), and passes the marks that were set beforehand."], "members": [{"member": "ZrCl3(NH2) (X = Cl)", "ωB97M-V": 480.9, "PBE0-D3(BJ)": 478.2, "r²SCAN-D4": 484.3, "ωB97M(2)": 479.1, "CCSD(T)": 475.4}, {"member": "Zr(NH2)(NMe2)3 (X = NMe2, dimethylamido)", "ωB97M-V": 363.0, "PBE0-D3(BJ)": 345.4, "r²SCAN-D4": 335.0, "ωB97M(2)": 366.3, "CCSD(T)": 366.2}, {"member": "Zr(NH2)(OMe)3 (X = OMe, methoxo)", "ωB97M-V": 464.5, "PBE0-D3(BJ)": 446.4, "r²SCAN-D4": 442.3, "ωB97M(2)": 467.6, "CCSD(T)": 471.6}], "agreement": {"margin": 4.0, "all methods": {"on_each_member's_sign": {"agree": 3, "disagree": 0}, "on_each_pair's_order": {"agree": 2, "disagree": 0, "too_close_to_tell": 1}}, "PBE0-D3(BJ) against ωB97M-V": {"on_each_member's_sign": {"agree": 3, "disagree": 0}, "on_each_pair's_order": {"agree": 3, "disagree": 0}, "mean_difference": -12.8, "mean_absolute_difference_as_percent_of_the_mean_size": 2.9, "mean_absolute_difference_in_changes_between_members_as_percent_of_their_mean_size": 13.1}, "r²SCAN-D4 against ωB97M-V": {"on_each_member's_sign": {"agree": 3, "disagree": 0}, "on_each_pair's_order": {"agree": 3, "disagree": 0}, "mean_difference": -15.6, "mean_absolute_difference_as_percent_of_the_mean_size": 4.1, "mean_absolute_difference_in_changes_between_members_as_percent_of_their_mean_size": 26.6}, "ωB97M(2) against ωB97M-V": {"on_each_member's_sign": {"agree": 3, "disagree": 0}, "on_each_pair's_order": {"agree": 3, "disagree": 0}, "mean_difference": 1.53, "mean_absolute_difference_as_percent_of_the_mean_size": 0.6, "mean_absolute_difference_in_changes_between_members_as_percent_of_their_mean_size": 4.3}, "CCSD(T) against ωB97M-V": {"on_each_member's_sign": {"agree": 3, "disagree": 0}, "on_each_pair's_order": {"agree": 2, "disagree": 0, "too_close_to_tell": 1}, "mean_difference": 1.6, "mean_absolute_difference_as_percent_of_the_mean_size": 1.2, "mean_absolute_difference_in_changes_between_members_as_percent_of_their_mean_size": 10.7}}}, {"quantity": "the length of the bond that breaks, in Å", "methods_and_checks": ["Relaxed in PBE0-D3(BJ), in the DFT code. On 33 measured gas-phase bond lengths, PBE0-D3(BJ) is off by a mean of 0.009 Å (0.5%), and passes the marks that were set beforehand."], "members": [{"member": "ZrCl3(NH2) (X = Cl)", "PBE0-D3(BJ)": 2.344}, {"member": "Zr(NH2)(NMe2)3 (X = NMe2, dimethylamido)", "PBE0-D3(BJ)": 2.05}, {"member": "Zr(NH2)(OMe)3 (X = OMe, methoxo)", "PBE0-D3(BJ)": 1.929}]}]}